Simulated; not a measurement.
{"formula": "Li2Ca", "space_group": "Fd-3m", "property": "surface energy and work function", "of": {"face": "(1 1 1)", "terminations": ["half a plane of Ca, with Li at 0.64 Å beneath it as cut", "half a plane of Ca, with 3 Li at 1.91 Å beneath it as cut"]}, "method": {"name": "r²SCAN on a slab", "program": "dft", "known_error": "In our r²SCAN tests, work functions were 0.2 eV too low on average and up to 0.7 (37 faces of 16 crystals), and five elements' mean surface energies within 21% of measurement; compounds' are untested."}, "notes": ["The surface stress is rough: in our test on one face of a metal, it went from 0.8 to 1.9 N/m with the mesh and the thickness.", "The cut leaves half of one plane on each side, and a face that ends in a whole plane can have very different values.", "The cut breaks 26.8 Li–Ca (3.65 Å), 8.9 Li–Li (3.11 Å) and 6.0 Ca–Ca (3.81 Å) bonds per nm², for the two new faces together.", "The slab's two sides differ, so its energy and stress are their means, and any pair of numbers is in the order of the terminations.", "The slab is bare and stoichiometric. A learned potential (PET-OMat) chose its cut and starting positions, from which r²SCAN relaxed it, with its middle held. A reconstruction may have been missed, and no other thickness was tried."], "values": {"mean_surface_energy_J_per_m2": 0.58, "work_function_eV": [2.92, 2.76], "mean_tensile_surface_stress_averaged_over_directions_N_per_m": 0.2, "outer_atoms_move_out_from_slab_middle_A": [{"Ca": -0.21}, {"Ca": -0.2}]}, "structure": {"origin_choice": 2, "cell": {"a": 8.808}, "sites": [["Li", "16c", 0, 0, 0], ["Ca", "8b", 0.375, 0.375, 0.375]], "relaxed_in": "r²SCAN", "starting_structure": "a measured one from the Crystallography Open Database", "slab": {"atoms": 36, "thickness_A": 15.3, "surface_cell": {"a": 6.23, "b": 10.79, "gamma": 90.0}}}, "ground_state": {"method": "r²SCAN", "program": "dft", "energy_above_hull_meV_per_atom": 0, "magnetic_order": "none"}, "notes_on_the_results": {"notes": ["Another cut of this face gives 0.53 J/m², as the mean of its two sides.", "Another cut of this face gives 0.62 J/m²."]}, "run_times": {"this_property": ["The learned potential PET-OMat, first guess at the structure, which DFT may not use (6 atoms): 7 s on 4 vCPUs (AMD EPYC).", "The learned potential PET-OMat, screening and relaxations of candidate slabs, 4 runs (at most 112 atoms): from 37 s (1 face) to 86 s (7 faces) on 16 vCPUs, summing to 3.5 min.", "r²SCAN relaxation in a fixed cell, 7 runs (cell with vacuum): from 14 s (18 atoms, 36 k-points, 3 steps) to 53 s (36 atoms, 24 k-points, 4 steps) on 16 vCPUs (AMD EPYC), summing to 4.3 min.", "r²SCAN single point, 9 runs: from 11 s (18 atoms, 81 k-points, cell with vacuum) to 59 s (36 atoms, 54 k-points, cell with vacuum) on 16 vCPUs, summing to 5.0 min.", "r²SCAN single point, 3 runs (6 atoms): from 24 s (1,053 k-points) to 27 s (1,323 k-points) on 4 vCPUs (AMD EPYC), summing to 76 s.", "Together these used 3.5 vCPU-hours.", "These runs were for 7 cuts of its faces together."]}}